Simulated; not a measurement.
{"formula": "Tl2GeSe3", "space_group": "P-1", "property": "point defect", "of": {"defect": "Mn on Ge's site"}, "method": {"name": "r²SCAN+rVV10 supercell at one k-point, searched from several starting structures in PBEsol, corrected for its size, and set against HSE06's band edges", "program": "VASP 6.6.1, with our DFT code for the band edges and the permittivity, and pydefect 0.10.1 for the correction", "known_error": "Twenty-nine levels of Ti to Cu, nearly all in tetrahedral semiconductors, were 0.2 eV from measured ones on average, but both in gaps of over 3.5 eV were 0.8 too high; formation energies were 0.5 eV off for Schottky and Frenkel pairs, nearly all in halides, and a like calculation of neutral oxygen vacancies was 0.8 eV off."}, "notes": ["Charges from +3 to −3 were calculated, in a supercell of 48 atoms whose images lie 11.2 Å apart. There, at one mean-value k-point, away from Γ, VASP relaxed 41 defect structures with PBEsol, and then, with r²SCAN+rVV10, the best at each charge that the defect held. A relaxation stops, often at its first step in the second functional, once it is predicted to gain under 4 meV more in the first or 8 meV in the second, and that gain is counted. One that runs out of steps may have up to 50 meV left. The size correction (after Kumagai and Oba) uses a static permittivity of 15 to 28 by axis.", "Where Mn has a partly filled d or f shell, its levels are less sure, since r²SCAN misplaces such a shell.", "The remaining notes are on the crystal's structure and ground state.", "The gap in r²SCAN+rVV10 is typically 20 to 30% too narrow, by our tests."], "caution": "Some of these results are doubtful; see the notes after them.", "values": {"host_band_gap_eV": 1.6, "stable_charges": [1, 0, -1, -2], "transition_levels": [{"charges": "+1/0", "above_valence_band_eV": 0.18, "below_conduction_band_eV": 1.42}, {"charges": "0/-1", "above_valence_band_eV": 0.36, "below_conduction_band_eV": 1.24}, {"charges": "-1/-2", "above_valence_band_eV": 0.71, "below_conduction_band_eV": 0.89}], "formation_energy_with_fermi_level_at_valence_band_top_eV": {"+3": 1.36, "+1": 0.94, "0": 1.12, "-1": 1.48, "-2": 2.19}, "formation_energy_with_fermi_level_in_mid_gap_eV": 0.59, "growth_for_these_energies": {"favours_the_defect": "most", "chemical_potentials_from_elements_at_0_K_eV": {"Mn": -1.85, "Ge": -0.86}, "in_equilibrium_with": ["solid Tl₄GeSe₄ from the Materials Project", "solid MnSe₂ (structure by analogy)"]}, "unpaired_electrons": {"+1": 2, "0": 3, "-1": 4, "-2": 5}, "capture_of_a_carrier": {"charge_before": -1, "captures": "electron", "zero_phonon_line_eV": 0.89, "relaxation_energy_eV": 0.47, "mean_phonon_energy_meV": 17, "huang_rhys_factor": 28.5, "classical_barrier_to_nonradiative_capture_eV": 0.09, "emission_peak_if_radiative_eV": 0.41, "emission_width_at_300_K_eV": 0.37}}, "structure": {"cell": {"a": 6.893, "b": 6.885, "c": 8.728, "alpha": 91.09, "beta": 110.97, "gamma": 113.61}, "sites": [["Tl", "2i", 0.1126, 0.4422, 0.3322], ["Tl", "2i", 0.2503, 0.1778, 0.8938], ["Ge", "2i", 0.4318, 0.0483, 0.3126], ["Se", "2i", 0.2245, 0.9656, 0.4932], ["Se", "2i", 0.2357, 0.7755, 0.0794], ["Se", "2i", 0.4842, 0.6025, 0.7353]], "relaxed_in": "r²SCAN+rVV10", "starting_structure": "a calculated one from the Materials Project"}, "ground_state": {"method": "r²SCAN+rVV10", "program": "our DFT code", "energy_above_hull_meV_per_atom": 0, "magnetic_order": "none"}, "notes_on_the_results": {"notes": ["Aligned by the mean electrostatic potential, HSE06's valence-band top lies 0.14 eV below r²SCAN+rVV10's, and its conduction-band bottom 0.21 eV above r²SCAN+rVV10's, whose gap is 1.25 eV with the supercell's settings. These values leave out spin–orbit coupling, which narrows the ground state's gap by 0.04 eV. Unless it is said below, a deep level stays put while those edges move, so its depth changes by that edge's shift.", "At a charge of +1, with two unpaired electrons and 80% of the atoms' spin on one Mn, it has 4 Se at 2.22 to 2.32 Å, where Ge had 4 Se at 2.31 to 2.42 Å. At a charge of 0, with three unpaired electrons and 87% of the atoms' spin on one Mn, it has 4 Se at 2.30 to 2.42 Å, where Ge had 4 Se at 2.31 to 2.42 Å. At a charge of −1, with four unpaired electrons and 95% of the atoms' spin on one Mn, it has 4 Se at 2.38 to 2.48 Å, where Ge had 4 Se at 2.31 to 2.42 Å. At a charge of −2, with five unpaired electrons and 95% of the atoms' spin on one Mn, it has 4 Se at 2.46 to 2.56 Å, where Ge had 4 Se at 2.31 to 2.42 Å.", "At a charge of −1 the defect can capture an electron from the conduction-band bottom, which frees 0.89 eV. The atoms then move, by 7.9 amu^½ Å in mass-weighted distance, and give 0.47 eV to phonons, so the emission peaks at 0.41 eV. Of that relaxation, 0.15 eV is the correction for the cell's size, mostly for the ions' polarisation beyond it. The motion and its forces are only those within the cell. By the forces that set off that motion, the phonons' mean energy is 17 meV, and so the Huang–Rhys factor is 29. That makes the band 0.21 eV wide at half its height in the cold, and 0.37 eV at 300 K. The two states' parabolas cross 0.09 eV up, which is the classical barrier to capture without light. Any error in HSE06's gap passes into these energies. Stiff modes rule the phonons' mean energy, so the Huang–Rhys factor is a lower bound. This isn't the light of a transition within Mn's own d or f shells, which wasn't calculated. In our tests in GaN, this method's emission peaks were 0.15 to 0.9 eV too low.", "These numbers aren't settled, and are only for information. With the Fermi level at the valence-band top, the formation energy came out at 6.73 eV at a charge of −3.", "Elemental Mn is taken as antiferromagnetic, body-centred cubic δ-Mn. That came out below α-Mn, the real form at room temperature, in the collinear magnetic orders that we calculated. With the Fermi level less than 0.50 eV below the conduction-band bottom its energy is below zero, so it would form until it had pushed the Fermi level back.", "At a charge of +3, where it isn't stable, the last carriers may be the band's own, which only so small a cell holds near the defect. The charge 0 is stable by only 0.09 eV, which is within this method's error, so it may not be stable at all. Only the nearest neighbours are listed, so longer bonds may be left out."]}, "run_times": {"this_property": ["Our DFT code, r²SCAN single point (12 atoms, 36 k-points): 15 s on 4 vCPUs (AMD EPYC).", "Our DFT code, r²SCAN single point (12 atoms, 120 k-points): 12 s on 16 vCPUs (AMD EPYC).", "Our DFT code, r²SCAN single point with band energies, 3 runs (12 atoms, 36 k-points): from 11 s (bands at 75 k-points) to 15 s (bands at 106 k-points) on 16 vCPUs (AMD EPYC), summing to 39 s.", "Our DFT code, HSE06 single point with band energies (12 atoms, 48 k-points, bands at 5 k-points): 2.6 min on 32 vCPUs (Intel Xeon).", "Our DFT code, r²SCAN single point with band energies (12 atoms, 60 k-points, bands at 4 k-points): 34 s on 4 vCPUs (Intel Xeon).", "Our DFT code, r²SCAN DFPT Γ-point phonons, permittivity and Born charges with their ground state (12 atoms, 80 k-points, 180-point k-mesh for the density and further k-points of its own for the field's response): 2.4 min on 16 vCPUs (AMD EPYC).", "Our DFT code, r²SCAN DFPT Γ-point phonons with their ground state (12 atoms, 280 k-points): 3.2 min on 16 vCPUs (AMD EPYC).", "pydefect, finite-size charge corrections, 46 runs: 2 to 3 s each on 4 vCPUs, summing to 1.8 min.", "Its runs, timed or not, include those on the perfect crystal, and any on an element, but not those behind its hull of competing phases."]}}